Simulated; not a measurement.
{"formula": "La5Si2Sb", "space_group": "I4/mcm", "property": "magnetic ground state among collinear orders", "method": {"name": "r²SCAN", "program": "dft", "known_error": "On metals with no moment on V to Ni or in an f shell in our tests, it told rightly whether a magnet has a net moment or is an antiferromagnet in 4 of 7, gave moments to 7 of 18 that have no magnetic order, and made weak magnets' moments several times too large. Its competing phases and elements may have used any of our builds. Put on one zero, their energies agreed within 0.13 meV per atom in nine of ten, but about one magnetic run in fifty ended in another state."}, "notes": ["The moments are spins alone, and a site's is that within a sphere whose radius is about 0.4 of its atom's shortest bond.", "A label such as La1 counts that element's sites, in the structure's order.", "The values with spin–orbit coupling rest on a further run, with no atom moved and the spins started along c. All the others leave it out.", "The polarisation is averaged over about 0.1 eV.", "r²SCAN can give a metal moments that are too large, or that the real one lacks, and can choose the wrong order."], "caution": "Some of these results are doubtful; see the notes after them.", "values": {"magnetic_order": "ferromagnetic", "kind_of_order_is_decided_in_this_method": true, "net_moment_μB_per_formula_unit": 2.04, "magnetisation_T": 0.098, "site_moments_μB": {"La1": 0.53, "La2": 0.13}, "spin_polarisation_at_fermi_level_percent": 40, "with_spin_orbit": {"sizes_of_spin_moments_μB": {"La": {"from": 0.14, "to": 0.53}}, "net_spin_moment_μB_per_formula_unit": 2.12}, "without_it_on_the_same_k_points": {"sizes_of_spin_moments_μB": {"La": {"from": 0.14, "to": 0.53}}, "net_spin_moment_μB_per_formula_unit": 2.12}, "list_of_orders": [{"order": "parallel spins", "energy_meV_per_magnetic_atom": 0}, {"order": "spins opposed in all of the La2–La2 pairs at 3.71 Å, none at 3.97 Å, all at 4.30 Å, none of the La1–La1 pairs at 5.74 Å and half at 7.34 Å", "energy_meV_per_magnetic_atom": 12.3}, {"order": "spins opposed in all of the La2–La2 pairs at 3.71 Å, none at 3.97 Å, all at 4.30 Å, none of the La1–La1 pairs at 5.74 Å and all at 7.34 Å", "energy_meV_per_magnetic_atom": 38}]}, "structure": {"cell": {"a": 8.118, "c": 14.677}, "sites": [["La", "4c", 0, 0, 0], ["La", "16l", 0.1731, 0.6731, 0.1389], ["Si", "8h", 0.3867, 0.8867, 0], ["Sb", "4a", 0, 0, 0.25]], "relaxed_in": "r²SCAN", "starting_structure": "a calculated one from the Alexandria database"}, "ground_state": {"method": "r²SCAN", "program": "dft", "energy_above_hull_meV_per_atom": 15}, "notes_on_the_results": {"notes": ["By their coarse meshes of k-points, the list's energies can be several meV off.", "This is the lowest state found from nine collinear starts. The list's distances and energies, per magnetic atom, are from rougher runs with fewer k-points, on the structure relaxed from parallel spins. With the two compared states relaxed and with the full k-points, the best other state lies 10.6 meV per magnetic atom higher. Most of the moment lies outside the spheres of the atoms that count as magnetic, so these energies aren't couplings between those atoms' spins. The best other state turns over less often than the simplest orders do, as with two layers up and two down, or unevenly, as with one spin in four. Against parallel spins, the lowest of the simplest lies at +37 meV per magnetic atom with the full k-points. The list leaves out further states, from +69 up. The atoms that count as magnetic here are 1/5 of the La."]}}